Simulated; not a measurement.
{"formula": "V3Pd", "space_group": "Pm-3n", "property": "a calculation that gave no result", "of": {"calculation": "a slab", "settings": {"faces": 3, "most_electrons": 2100, "hybrid_electrons": 1200, "states": true, "thickness": 12, "hybrid": false}, "face": "(1 0 0)", "cut": "2 of 3"}, "method": {"name": "a slab, for the crystal as relaxed in r²SCAN", "program": "dft"}, "notes": ["The remaining notes are on the crystal's structure and ground state.", "r²SCAN can give a metal moments that are too large, or that the real one lacks, and can choose the wrong order."], "caution": "The crystal's structure or ground state is in some doubt; see the notes after the results.", "structure": {"cell": {"a": 4.799}, "sites": [["V", "6c", 0.25, 0, 0.5], ["Pd", "2a", 0, 0, 0]], "relaxed_in": "r²SCAN", "starting_structure": "a measured one from the Crystallography Open Database"}, "ground_state": {"method": "r²SCAN", "program": "dft", "energy_above_hull_meV_per_atom": 4, "magnetic_order": "antiferromagnetic"}, "notes_on_the_results": {"notes": ["The slab of (1 0 0) gave no values. A run needed more time or memory than it was given.", "The remaining notes are on the crystal's structure and ground state.", "Learned potentials relaxed some other structures of this formula and put them higher, and DFT didn't calculate them, so one may still be lower."]}, "run_times": {"this_calculation": ["The learned potential PET-OMat, first guess at the structure, which DFT may not use (8 atoms): 9 s on 4 vCPUs (Intel Xeon).", "The learned potential PET-OMat, screening and relaxations of candidate slabs, 3 runs (at most 96 atoms): from 48 s (1 face) to 82 s (8 faces) on 16 vCPUs, summing to 3.3 min.", "r²SCAN relaxation in a fixed cell, with its SCF unconverged, 7 runs (spin-polarised, cell with vacuum): from 21 min (32 atoms, 36 k-points) to 4.5 h (64 atoms, 24 k-points) on 16 vCPUs, summing to 15 h.", "r²SCAN relaxation in a fixed cell, 3 runs (spin-polarised, cell with vacuum): from 89 min (24 atoms, 64 k-points, 9 steps) to 2.0 h (32 atoms, 48 k-points, 7 steps) on 32 vCPUs (AMD EPYC), summing to 5.4 h.", "r²SCAN relaxation in a fixed cell, 2 runs (spin-polarised, cell with vacuum): 79 min (32 atoms, 48 k-points, 6 steps) and 2.4 h (48 atoms, 36 k-points, 8 steps) on 16 vCPUs.", "r²SCAN single point, 8 runs (spin-polarised): from 1.8 min (8 atoms, 2,016 k-points) to 65 min (48 atoms, 64 k-points, cell with vacuum) on 16 vCPUs, summing to 2.4 h.", "r²SCAN single point (32 atoms, 96 k-points, spin-polarised, cell with vacuum): 50 min on 32 vCPUs (Intel Xeon).", "r²SCAN relaxation in a fixed cell, out of memory, 2 runs (spin-polarised, cell with vacuum): 4 s (64 atoms, 24 k-points) and 6 s (48 atoms, 32 k-points) on 32 vCPUs (AMD EPYC).", "Together these used 532 vCPU-hours."]}}